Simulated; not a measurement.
{"formula": "CaTa2O6", "space_group": "Pnma", "property": "the electronic and static permittivities, Born charges and optical vibrations at Γ", "method": {"name": "the dielectric response, starting from the crystal as relaxed in PBEsol", "program": "our DFT code", "run_in": "PBEsol", "as_run": ["Our DFT code calculated the response to a field and the vibrations at Γ by perturbation theory in PBEsol, for the relaxed crystal."], "by_quantity": ["birefringence: PBEsol, of the electrons alone, at long wavelengths; in size", "refractive index: PBEsol, of the electrons alone, at long wavelengths"], "in_general": "Perturbation theory gives the electronic permittivity and, except in most magnets, the Born charges. Where it can't take the ground state's functional, another stands in. Harmonic vibrations give the ions' part. Against measurements, r²SCAN's electronic permittivity was typically 5% off (HSE06's 2%), at worst 31% high or 66% low, and the top frequency 3%. Across 120 crystals, r²SCAN's static permittivity was typically 4% off below 20, and 21% above. Our DFT code gives the electrons' response and force constants. A repeat uses VASP. Our own scripts take slopes where runs give only forces or Berry phases, impose symmetry and sum rules, find the modes, and apply Gonze and Lee's formulas."}, "notes": ["Our DFT code calculated the response to a field and the vibrations at Γ by perturbation theory in PBEsol, for the relaxed crystal."], "values": {"electronic_permittivity": 5.0, "static_permittivity": 39.4, "refractive_index": 2.236, "birefringence": 0.207, "lowest_optical_vibration_at_Γ_in_cm⁻¹": 50, "highest_vibration_at_Γ_without_the_longitudinal_shift_in_cm⁻¹": 890, "highest_vibration_at_Γ_with_the_longitudinal_shift_in_cm⁻¹": 890}, "structure": {"cell": {"a": 11.074, "b": 7.492, "c": 5.336}, "sites": [["Ca", "4c", 0.0422, 0.25, 0.043], ["Ta", "8d", 0.1408, 0.5056, 0.5388], ["O", "4c", 0.1448, 0.25, 0.4467], ["O", "4c", 0.3785, 0.25, 0.1655], ["O", "8d", 0.0238, 0.5413, 0.2697], ["O", "8d", 0.212, 0.0623, 0.8715]], "relaxed_in": "PBEsol", "starting_structure": "a measured one from the Crystallography Open Database"}, "notes_on_the_results": {"notes": ["Electronic permittivity ε∞, with the ions held: 5.12 along a, 5.40 along b and 4.48 along c, with a mean of 5.00. Well below the gap and above the vibrations, the mean gives a refractive index of 2.236, and the birefringence is 0.207.", "Born charges in e, as means over directions: Ca +2.65 (principal values +2.30, +2.42 and +3.24), Ta +6.94 (principal values +5.32, +7.49 and +8.02), O1 −2.95 (principal values −6.05, −1.60 and −1.21), O2 −2.93 (principal values −5.72, −1.77 and −1.30), O3 −2.57 (principal values −3.80, −2.22 and −1.68), O4 −2.76 (principal values −5.34, −1.78 and −1.15).", "Static permittivity, with the ions free and the cell held: 41.7 along a, 59.8 along b and 16.8 along c, with a mean of 39.4. Of the 34.4 that the ions add to the mean, 9.64 comes from the vibration at 124 cm⁻¹ (kinetic energy 65% Ta and 26% O), 5.99 from that at 203 cm⁻¹ (65% O and 31% Ca) and 4.30 from that at 214 cm⁻¹ (52% Ca and 41% O). The lowest vibration that adds 0.1 or more is at 104 cm⁻¹ (65% Ta, 22% O and 14% Ca), and adds 3.59. The polar vibrations' mean frequency, weighted by what each adds and taken over inverse squares, is 159 cm⁻¹.", "Optical vibrations at Γ, without the longitudinal shift, run from 50 to 890 cm⁻¹, and number 105. The lowest one's kinetic energy is 92% Ta, and the highest one's 99% O. With the field that a long polar wave brings, the polar vibrations reach 878 cm⁻¹ at most, so the highest frequency is still the 890 of one that isn't polar."]}, "run_times": {"this_calculation": ["Our DFT code, PBEsol DFPT Γ-point phonons, permittivity and Born charges with their ground state (36 atoms, 24 k-points, 128-point k-mesh for the field's response in a reduced basis): 11 min on 16 vCPUs (AMD EPYC)."]}}